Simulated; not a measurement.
{"formula": "Sr2LaNpO6", "space_group": "P2_1/c", "property": "magnetic ground state among collinear orders", "method": {"name": "r²SCAN+U (U = 1 eV on Np)", "program": "dft", "known_error": "Our tests don't give its error for the magnetic order of a compound of Np or Pu, and it can choose the wrong order, or give one to a crystal that really has none."}, "notes": ["The moments are spins alone, and a site's is that within a sphere whose radius is about 0.4 of its atom's shortest bond.", "A label such as O2 counts that element's sites, in the structure's order.", "The values with spin–orbit coupling rest on a further run, with no atom moved and the spins started along c. All the others leave it out. A small change in an actinide's spin doesn't show that the coupling matters little.", "The moments on neptunium are the spins alone, without the orbital moment, which opposes the spin and is usually as large or larger. The real moments on neptunium, and their order, may be quite different, or they may vanish.", "With spin–orbit coupling a gap in r²SCAN+U is usually too narrow, so it needn't be nearer the real one than the gap without."], "caution": "Some of these results are doubtful; see the notes after them.", "values": {"magnetic_order": "antiferromagnetic", "kind_of_order_is_decided_in_this_method": false, "net_moment_μB_per_formula_unit": 0.0, "site_moments_μB": {"Np": [1.84, -1.84], "O2": [0.05, -0.05], "O3": [0.03, -0.03]}, "with_spin_orbit": {"sizes_of_spin_moments_μB": {"Np": 1.71}}, "without_it_on_the_same_k_points": {"sizes_of_spin_moments_μB": {"Np": 1.84}}, "list_of_orders": [{"order": "the ground state's order (spins opposed in all of the Np–Np pairs at 6.04 Å, all at 6.11 Å, none at 6.13 Å and none at 6.22 Å)", "energy_meV_per_magnetic_atom": -0.5}, {"order": "spins opposed in none of the Np–Np pairs at 6.04 Å, half at 6.11 Å, half at 6.13 Å and all at 6.22 Å", "energy_meV_per_magnetic_atom": -0.4}, {"order": "spins opposed in all of the Np–Np pairs at 6.04 Å, none at 6.11 Å, all at 6.13 Å and none at 6.22 Å", "energy_meV_per_magnetic_atom": -0.4}, {"order": "spins opposed in all of the Np–Np pairs at 6.04 Å, half at 6.11 Å, half at 6.13 Å and none at 6.22 Å", "energy_meV_per_magnetic_atom": -0.3}, {"order": "parallel spins", "energy_meV_per_magnetic_atom": 0}]}, "structure": {"cell": {"a": 6.041, "b": 6.223, "c": 10.527, "beta": 124.78}, "sites": [["Sr", "4e", 0.2586, 0.0486, 0.7466], ["La", "2a", 0, 0, 0], ["Np", "2d", 0.5, 0, 0.5], ["O", "4e", 0.15, 0.0548, 0.2653], ["O", "4e", 0.2632, 0.6811, 0.0518], ["O", "4e", 0.3846, 0.2151, 0.0684]], "relaxed_in": "r²SCAN+U (U = 1 eV on Np)", "starting_structure": "a calculated one from the Alexandria database"}, "ground_state": {"method": "r²SCAN+U", "program": "dft", "energy_above_hull_meV_per_atom": 28}, "notes_on_the_results": {"notes": ["By their coarse meshes of k-points, the list's energies can be several meV off.", "The lowest orders that were compared lie within 1 meV per magnetic atom of each other, so in this method the crystal would order only below about 10 K, if at all, unless other pairs of spins couple more strongly.", "The magnetic order is undecided, since the lowest states are too close to rank with confidence. One of them has a net moment of 2.0 μB per formula unit, and the values are for another. Spins are opposed in all of the Np–Np pairs at 6.04 Å and in all at 6.11 Å. The spins form alternating (1 0 −2) layers, 4.9 Å apart. With its spins parallel, the net moment is 2.00 μB per formula unit, which counts the spin outside the spheres too.", "This is the lowest state found from nine collinear starts. The list's distances and energies, per Np, are from rougher runs with fewer k-points, on the structure relaxed from parallel spins. With the full k-points, and relaxed only where that promised a gain, this state lies 0.5 meV per Np below parallel spins. Relaxing this order promised next to no gain, so its structure is the one to which the parallel start relaxed. The gap depends on the order: in r²SCAN+U and on the same k-points, another state, with a net moment of 2.0 μB per formula unit, has a gap that is 0.16 eV narrower. The list leaves out further states, from −0.2 up.", "The electrons with a U may settle in several states, and this is the lowest that a search found in this cell.", "The ground state's band edges weren't searched for again with spin–orbit coupling, so its gap with that may be too wide."]}}